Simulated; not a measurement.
{"formula": "B8O", "space_group": "Pm", "property": "band gap under pressure", "method": {"name": "r²SCAN, from cells of slightly less and more volume with the shape and atoms relaxed, at 0 K", "program": "dft", "known_error": "In our tests of r²SCAN on nine mostly stiff crystals without moments, the gap's dE/d ln V was on average 1.0 eV from the measured one and its dE/dP 7 meV per GPa, though a soft crystal's error per GPa can be many times that."}, "notes": ["The remaining notes are on the crystal's structure and ground state.", "The gap in r²SCAN is typically 20 to 30% too narrow, by our tests."], "structure": {"cell": {"a": 5.121, "b": 5.3, "c": 7.338, "beta": 92.4}, "sites": [["B", "1a", 0, 0, 0], ["B", "1a", 0.2106, 0, 0.2024], ["B", "1a", 0.4521, 0, 0.7972], ["B", "1a", 0.6708, 0, 0.9961], ["B", "1b", 0.156, 0.5, 0.5068], ["B", "1b", 0.4852, 0.5, 0.5048], ["B", "1b", 0.6804, 0.5, 0.72], ["B", "1b", 0.9502, 0.5, 0.3018], ["B", "2c", 0.1636, 0.169, 0.8324], ["B", "2c", 0.1951, 0.2651, 0.0609], ["B", "2c", 0.4758, 0.2799, 0.9285], ["B", "2c", 0.5044, 0.1698, 0.1641], ["B", "2c", 0.6579, 0.3337, 0.3352], ["B", "2c", 0.681, 0.2391, 0.5662], ["B", "2c", 0.9648, 0.2373, 0.443], ["B", "2c", 0.986, 0.3345, 0.6756], ["O", "1a", 0.0869, 0, 0.3827], ["O", "1a", 0.5645, 0, 0.6191], ["O", "1b", 0.0735, 0.5, 0.1232]], "relaxed_in": "r²SCAN", "starting_structure": "a calculated one from the Materials Project"}, "values": {"gap_slope_with_pressure_meV_per_GPa": 4.7, "gap_slope_with_log_volume_eV": -1.02, "least_direct_gap_slope_with_log_volume_eV": null, "hydrostatic_bulk_modulus_GPa": 216}, "ground_state": {"method": "r²SCAN", "program": "dft", "energy_above_hull_meV_per_atom": 20, "band_gap_eV": 2.19, "magnetic_order": "none"}, "notes_on_the_results": {"notes": ["With 2% less and more volume (steps of 0.02 in ln V), and the shape and atoms relaxed, the pressure changes by +4.48 and −4.17 GPa, which is a bulk modulus of 216 GPa. Each 1% of volume changes a by 0.35%, b by 0.31% and c by 0.34%, and the angles too.", "The r²SCAN gap changes by +20 meV when squeezed and by −20 meV when stretched, so dE/d ln V is −1.02 eV and dE/dP is 4.7 meV per GPa.", "The least direct gap is given no slope, since the cell folds the bands of a smaller one."]}, "run_times": {"this_property": ["r²SCAN relaxation in a fixed cell, 7 runs (27 atoms, 200 k-points): from 15 s (2 steps) to 32 s (5 steps) on 16 vCPUs (Intel Xeon), summing to 2.8 min.", "r²SCAN single point with band energies, 3 runs (27 atoms, bands at 55 k-points): from 8 s to 13 s (both of those: 48 k-points) on 16 vCPUs (Intel Xeon), summing to 31 s.", "Together these used 52 vCPU-minutes."]}}